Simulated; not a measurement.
{"formula": "YScRuPd", "space_group": "F-43m", "property": "Bader charges", "method": {"name": "r²SCAN, with Bader's analysis of the density", "program": "our DFT code", "known_error": "In our tests on over 100 crystals, our DFT code's and VASP's mean charges of an element differed by 0.01 e in the median, and by about 0.3 e at most, in perchlorates, where our DFT code's match a calculation with all the electrons."}, "notes": ["A Bader charge is not an oxidation state: in a salt it's usually smaller, and in an alloy it also counts how the atoms share the space.", "Our own script averages the atoms' charges, and gives any maximum of the density on a bond between two like atoms of a non-metal or metalloid to those atoms.", "Electrons between the atoms, as in an electride, count as an atom's unless the density has a maximum there."], "structure": {"cell": {"a": 6.681}, "sites": [["Y", "4a", 0, 0, 0], ["Sc", "4b", 0.5, 0.5, 0.5], ["Ru", "4c", 0.25, 0.25, 0.25], ["Pd", "4d", 0.75, 0.75, 0.75]], "relaxed_in": "r²SCAN", "starting_structure": "a calculated one from the Alexandria database"}, "values": {"mean_charges_e": {"Y": 1.58, "Sc": 1.54, "Ru": -1.68, "Pd": -1.43}, "mean_basin_volumes_Å3": {"Y": 14.0, "Sc": 11.1, "Ru": 25.8, "Pd": 23.7}}, "ground_state": {"method": "r²SCAN", "program": "our DFT code", "energy_above_hull_meV_per_atom": 83, "magnetic_order": "none"}, "run_times": {"this_property": ["Our DFT code, r²SCAN single point with Bader charges (4 atoms, 14×14×14 k-mesh): 7 s on 4 vCPUs (AMD EPYC)."]}}